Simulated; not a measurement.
{"formula": "Y6Ge2TeSe3", "space_group": "C2/m", "property": "band gap", "method": {"name": "HSE06, without phonons or spin–orbit coupling, but for the values that name the coupling", "program": "dft", "known_error": "In our tests HSE06 closed several narrow gaps, of up to 0.3 eV, and an optical one of 0.75 eV. A zero can also be false where the real crystal has a lower symmetry."}, "notes": ["The calculation keeps the crystal's symmetry, so it could miss a gap that needs orbitals or charges to order, or atoms to pair."], "structure": {"cell": {"a": 18.032, "b": 4.143, "c": 8.331, "beta": 102.74}, "sites": [["Y", "4i", 0.1702, 0, 0.5764], ["Y", "4i", 0.1731, 0, 0.1035], ["Y", "4i", 0.493, 0, 0.7303], ["Ge", "4i", 0.333, 0, 0.6657], ["Te", "2a", 0, 0, 0], ["Se", "2c", 0, 0, 0.5], ["Se", "4i", 0.3373, 0, 0.1641]], "relaxed_in": "r²SCAN+rVV10", "starting_structure": "a calculated one from the Alexandria database"}, "values": {"band_gap_eV": 0.0, "band_gap_with_spin_orbit_eV": 0.0}, "ground_state": {"method": "r²SCAN+rVV10", "program": "dft", "energy_above_hull_meV_per_atom": 31, "band_gap_eV": 0.0, "band_gap_with_spin_orbit_eV": 0.0, "magnetic_order": "none"}, "notes_on_the_results": {"notes": ["When HSE06 is made self-consistent with spin–orbit coupling, there is still no gap."]}, "run_times": {"this_property": ["HSE06 single point with band energies (12 atoms, 64 k-points, bands at 10 k-points): 39 s on 16 vCPUs (AMD EPYC).", "r²SCAN+SOC single point with band energies (12 atoms, 96 k-points, with a search for the band edges over many further k-points): 49 s on 16 vCPUs (AMD EPYC).", "HSE06+SOC single point with band energies (12 atoms, 64 k-points, bands at 4 k-points): 4.0 min on 32 vCPUs (AMD EPYC).", "r²SCAN single point (12 atoms, 36 k-points): 11 s on 4 vCPUs (AMD EPYC).", "r²SCAN single point (12 atoms, 288 k-points): 10 s on 16 vCPUs (AMD EPYC).", "r²SCAN single point with band energies (12 atoms, 160 k-points, bands at 225 k-points): 21 s on 16 vCPUs (AMD EPYC).", "Together these used 2.7 vCPU-hours."]}}